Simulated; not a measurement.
{"formula": "Ag6OsF12", "space_group": "R-3", "property": "relaxed structure and formation energy", "method": {"name": "r²SCAN", "program": "dft", "known_error": "On oxides and halides in our tests, it missed measured formation enthalpies by 0.07 eV per atom and volumes by 1% on average. Its competing phases and elements may have used any of our builds. Put on one zero, their energies agreed within 0.13 meV per atom in nine of ten, but about one magnetic run in fifty ended in another state."}, "notes": ["The values with spin–orbit coupling rest on a further run, with no atom moved and the spins started along c. All the others leave it out.", "The hull is built from a list of measured and predicted phases of these elements, in the same method. Most of those were relaxed by a learned potential and then loosely by DFT, which in a few left the potential's cell as it was.", "In our tests the cohesive energies of 22 transition metals missed by 0.4 eV per atom on average, and a compound carries its elements' errors in proportion.", "A label such as F1 counts that element's sites, in the structure's order.", "The formation energy is relative to fcc Ag, hcp Os and F₂ molecules.", "Our list of phases has no other structure of this formula, so none was compared.", "Its gap is called direct or indirect in the zone of the magnetic cell, which is twice as large as the crystal's primitive cell and folds its bands.", "Its band edges weren't searched for again with spin–orbit coupling, so its gap with that may be too wide. Its two gaps alone don't show whether spin–orbit coupling has inverted the bands.", "The magnetic orders were compared without spin–orbit coupling, which is strong on Os, and can change which is lowest.", "r²SCAN can choose the wrong magnetic order, or give one to a crystal that really has none."], "caution": "Some of these results are doubtful; see the notes after them.", "values": {"formation_energy_eV_per_atom": -1.455, "energy_above_hull_meV_per_atom": 28, "cohesive_energy_eV_per_atom": 3.34, "band_gap_eV": 0.14, "gap_is_direct": true, "least_direct_gap_eV": 0.14, "density_g_per_cm3": 5.98, "volume_Å3_per_atom": 15.58, "magnetic_order": "antiferromagnetic", "kind_of_order_is_decided_in_this_method": true, "net_moment_μB_per_formula_unit": 0.0, "formation_energy_with_spin_orbit_eV_per_atom": -1.456, "band_gap_with_spin_orbit_eV": 0.08, "dimensions_of_bonding": 3, "is_polar": false, "nearest_neighbours_Å": {"Os–F": 1.9, "Ag–F": 2.2}, "neighbours": {"Ag": "7 F at 2.20 to 2.84 Å", "Os": "6 F at 1.90 Å [OsF₆ octahedron]", "F1": "4 Ag at 2.20 to 2.46 Å", "F2": "1 Os at 1.90 Å and 3 Ag (1 at 2.63, 1 at 2.83 and 1 at 2.84 Å)"}, "shortest_distances_of_other_pairs_Å": {"Ag–Ag": 3.55, "Ag–Os": 3.86}, "lowest_mixture_of_other_formulas": [{"formula": "AgOsF6", "space_group": "P-1", "share_of_atoms": 0.421, "formation_energy_eV_per_atom": -1.857, "structure_is_by_analogy": true}, {"formula": "Ag3F4", "space_group": "I-42d", "share_of_atoms": 0.368, "formation_energy_eV_per_atom": -1.241, "structure_is_by_analogy": true}, {"formula": "AgF", "space_group": "P6_3/mmc", "share_of_atoms": 0.21, "formation_energy_eV_per_atom": -1.159, "structure_is_from": "our own calculations"}], "energy_above_that_mixture_meV_per_atom": 28}, "structure": {"cell": {"a": 10.183, "c": 9.89}, "sites": [["Ag", "18f", 0.0307, 0.243, 0.6412], ["Os", "3a", 0, 0, 0], ["F", "18f", 0.014, 0.2274, 0.3936], ["F", "18f", 0.0572, 0.175, 0.8922]], "relaxed_in": "r²SCAN", "before_relaxation": {"source": "a calculated one from the Alexandria database", "space_group": "R-3", "cell": {"a": 10.391, "c": 10.177}, "sites": [["Ag", "18f", 0.0304, 0.2419, 0.6404], ["Os", "3a", 0, 0, 0], ["F", "18f", 0.014, 0.228, 0.3925], ["F", "18f", 0.0485, 0.1716, 0.8935]]}}, "notes_on_the_results": {"notes": ["DFT reaches this structure both by itself and after a learned potential has taken the relaxation's first steps. No distortion of lower symmetry was looked for, except any that an order of spins or orbitals brings, so the crystal may be unstable against one.", "Through its 7 F, Ag shares edges with 8 Ag and 1 Os, and corners with 2 Ag and 1 Os. Through its 6 F, Os shares edges with 6 Ag, and corners with 6 Ag.", "The AgF in the mixture lies 20 meV per atom below a measured form, which is in space group Fm-3m (COD 9008598).", "The relaxed crystal is itself among the listed phases, one from Alexandria.", "Without a U, the gap in r²SCAN of a compound with moments on an open d shell can be several times too narrow."]}, "run_times": {"relaxation_and_ground_state": ["The learned potential PET-MAD, first guess at the structure, which DFT may not use (19 atoms): 13 s on 4 vCPUs (AMD EPYC).", "r²SCAN single point, 3 runs (19 atoms): from 14 s (100 k-points, light settings) to 37 s (54 k-points, spin-polarised) on 4 vCPUs (Intel Xeon), summing to 73 s.", "r²SCAN single point, 17 runs (spin-polarised, light settings): from 5 s (19 atoms, 81 k-points) to 71 s (38 atoms, 56 k-points) on 16 vCPUs, summing to 6.8 min.", "r²SCAN relaxation, 6 runs (spin-polarised): from 22 s (19 atoms, 54 k-points, 5 steps) to 69 s (19 atoms, 324 k-points, 2 steps) on 16 vCPUs, summing to 4.3 min.", "r²SCAN single point with band energies, 3 runs (38 atoms, spin-polarised): from 22 s (3×3×3 k-mesh, bands at 8 k-points) to 1.8 min (162 k-points, bands at 41 k-points) on 16 vCPUs (Intel Xeon), summing to 2.7 min.", "r²SCAN+SOC single point with band energies (38 atoms, 3×3×3 k-mesh, bands at 8 k-points): 1.7 min on 16 vCPUs (Intel Xeon).", "Together these used 4.2 vCPU-hours."]}}